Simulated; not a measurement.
{"series": "Capture at the levels of F_O–O_i in Hf₀.₅Zr₀.₅O₂ in hafnia's polar orthorhombic form, with Hf and Zr in alternate (001) planes", "what_changes": "the charge", "about": "These values are gathered from the members' own records, and the series may have further members that aren't given here. A pair of members is compared in the methods that have both. The methods disagree on it if two put it in opposite orders, each by more than any stated margin, and it's otherwise too close to tell if one is within that margin. Signs are counted likewise. A percentage is null where the mean size is within the margin. Agreement between methods doesn't show that they're right.", "quantities": [{"quantity": "the level above the valence band, in eV", "methods_and_checks": ["DFT, in supercells of 120 to 224 sites, with the screened hybrid HSE06, r²SCAN with 1/ε∞ of exact exchange (DD-r²SCAN), the middle-range hybrid HISS and plain r²SCAN. Each has its own band edges and its own curves, along the line between the two charges' minima. A small v is a vacancy. HSE06's levels passed their lab check, missing 55 measured ones, mostly in Si, Ge and GaN, by 0.13 eV on average (10% of the gap), while HISS's and r²SCAN's failed it. HSE06's differences within a host missed by 0.14 eV, nearly their own mean size, its only three in oxides were about 0.4 eV too shallow, and no gate oxide or silicon nitride was checked."], "members": [{"member": "(+2/+1)", "note": "It lies on site 2 of O's 4 kinds (2 Hf and 1 Zr at a mean 2.11 Å in the crystal). Its own record has further notes. ", "HSE06": 0.67, "DD-r²SCAN": 0.98, "HISS": 1.1, "r²SCAN": 0.02}, {"member": "(0/-1)", "note": "It lies on site 2 of O's 4 kinds (2 Hf and 1 Zr at a mean 2.11 Å in the crystal). 0 is never the stable charge. Its own record has further notes. In F_O–O_i(0), F has left its site. In F_O–O_i(-1), F has left its site.", "HSE06": 1.4, "DD-r²SCAN": 1.76, "HISS": 1.87, "r²SCAN": 0.7}, {"member": "(-1/-2)", "note": "It lies on site 1 of O's 4 kinds (1 Hf and 2 Zr at a mean 2.11 Å in the crystal). -2 is never the stable charge. Its own record has further notes. In F_O–O_i(-1), F has left its site. In F_O–O_i(-2), F has left its site. It's outside the gap in r²SCAN.", "HSE06": 5.41, "DD-r²SCAN": 5.79, "HISS": 6.13, "r²SCAN": 4.52}, {"member": "(-2/-3)", "note": "It lies on site 1 of O's 4 kinds (1 Hf and 2 Zr at a mean 2.11 Å in the crystal). -2 is never the stable charge. Its own record has further notes. In F_O–O_i(-2), F has left its site. In F_O–O_i(-3), F has left its site.", "HSE06": 5.06, "DD-r²SCAN": 5.5, "HISS": 5.83, "r²SCAN": 4.25}], "agreement": {"margin": 0.03, "all methods": {"on_each_member's_sign": {"disagree": 0}, "on_each_pair's_order": {"agree": 6, "disagree": 0}}, "DD-r²SCAN against HSE06": {"on_each_member's_sign": {"agree": 4, "disagree": 0}, "on_each_pair's_order": {"agree": 6, "disagree": 0}, "mean_difference": 0.373, "mean_absolute_difference_as_percent_of_the_mean_size": 11.9, "mean_absolute_difference_in_changes_between_members_as_percent_of_their_mean_size": 2.3}, "HISS against HSE06": {"on_each_member's_sign": {"agree": 4, "disagree": 0}, "on_each_pair's_order": {"agree": 6, "disagree": 0}, "mean_difference": 0.598, "mean_absolute_difference_as_percent_of_the_mean_size": 19.1, "mean_absolute_difference_in_changes_between_members_as_percent_of_their_mean_size": 7.1}, "r²SCAN against HSE06": {"on_each_member's_sign": {"disagree": 0}, "on_each_pair's_order": {"agree": 6, "disagree": 0}, "mean_difference": -0.763, "mean_absolute_difference_as_percent_of_the_mean_size": 24.3, "mean_absolute_difference_in_changes_between_members_as_percent_of_their_mean_size": 4.6}}}, {"quantity": "the mean of the two charges' relaxation energies, in eV", "methods_and_checks": ["DFT, in supercells of 120 to 224 sites, with the screened hybrid HSE06, r²SCAN with 1/ε∞ of exact exchange (DD-r²SCAN), the middle-range hybrid HISS and plain r²SCAN. Each has its own band edges and its own curves, along the line between the two charges' minima. A small v is a vacancy. These missed their lab check: 20 in HSE06, mostly in GaN, were too large by 0.17 eV on average (53% of their mean), as an offset and not a factor, though changes within a host were good to 28%."], "members": [{"member": "(+2/+1)", "note": "It lies on site 2 of O's 4 kinds (2 Hf and 1 Zr at a mean 2.11 Å in the crystal). Its own record has further notes. HSE06's, DD-r²SCAN's and r²SCAN's rest on an extended curve.", "HSE06": 1.33, "DD-r²SCAN": 1.38, "HISS": 1.52, "r²SCAN": 0.99}, {"member": "(0/-1)", "note": "It lies on site 2 of O's 4 kinds (2 Hf and 1 Zr at a mean 2.11 Å in the crystal). 0 is never the stable charge. Its own record has further notes. In F_O–O_i(0), F has left its site. In F_O–O_i(-1), F has left its site. r²SCAN's rests on an extended curve.", "HSE06": 1.55, "DD-r²SCAN": 1.59, "HISS": 1.7, "r²SCAN": 1.39}, {"member": "(-1/-2)", "note": "It lies on site 1 of O's 4 kinds (1 Hf and 2 Zr at a mean 2.11 Å in the crystal). -2 is never the stable charge. Its own record has further notes. In F_O–O_i(-1), F has left its site. In F_O–O_i(-2), F has left its site. HSE06's, DD-r²SCAN's, HISS's and r²SCAN's rest on an extended curve.", "HSE06": 0.83, "DD-r²SCAN": 0.92, "HISS": 0.94, "r²SCAN": 0.69}, {"member": "(-2/-3)", "note": "It lies on site 1 of O's 4 kinds (1 Hf and 2 Zr at a mean 2.11 Å in the crystal). -2 is never the stable charge. Its own record has further notes. In F_O–O_i(-2), F has left its site. In F_O–O_i(-3), F has left its site. r²SCAN's rests on an extended curve.", "HSE06": 1.25, "DD-r²SCAN": 1.3, "HISS": 1.41, "r²SCAN": 1.14}], "agreement": {"margin": 0.03, "all methods": {"on_each_member's_sign": {"agree": 4, "disagree": 0}, "on_each_pair's_order": {"agree": 5}}, "DD-r²SCAN against HSE06": {"on_each_member's_sign": {"agree": 4, "disagree": 0}, "on_each_pair's_order": {"agree": 6, "disagree": 0}, "mean_difference": 0.0575, "mean_absolute_difference_as_percent_of_the_mean_size": 4.6, "mean_absolute_difference_in_changes_between_members_as_percent_of_their_mean_size": 6.7}, "HISS against HSE06": {"on_each_member's_sign": {"agree": 4, "disagree": 0}, "on_each_pair's_order": {"agree": 6, "disagree": 0}, "mean_difference": 0.152, "mean_absolute_difference_as_percent_of_the_mean_size": 12.3, "mean_absolute_difference_in_changes_between_members_as_percent_of_their_mean_size": 11.2}, "r²SCAN against HSE06": {"on_each_member's_sign": {"agree": 4, "disagree": 0}, "on_each_pair's_order": {"agree": 5}, "mean_difference": -0.188, "mean_absolute_difference_as_percent_of_the_mean_size": 15.1, "mean_absolute_difference_in_changes_between_members_as_percent_of_their_mean_size": 31.7}}}, {"quantity": "the classical barrier to capturing an electron, in eV, where the level is in the gap and the curves give one under 2.5", "methods_and_checks": ["DFT, in supercells of 120 to 224 sites, with the screened hybrid HSE06, r²SCAN with 1/ε∞ of exact exchange (DD-r²SCAN), the middle-range hybrid HISS and plain r²SCAN. Each has its own band edges and its own curves, along the line between the two charges' minima. A small v is a vacancy. These missed their lab check: half of 16 in HSE06 were 0.12 to 2.3 eV where the measured activation energy is under 0.09, so a high one doesn't show that the real capture is slow."], "members": [{"member": "(+2/+1)", "note": "It lies on site 2 of O's 4 kinds (2 Hf and 1 Zr at a mean 2.11 Å in the crystal). Its own record has further notes. HSE06's is over 2.5."}, {"member": "(0/-1)", "note": "It lies on site 2 of O's 4 kinds (2 Hf and 1 Zr at a mean 2.11 Å in the crystal). 0 is never the stable charge. Its own record has further notes. In F_O–O_i(0), F has left its site. In F_O–O_i(-1), F has left its site. HSE06's rests on an extended curve."}, {"member": "(-1/-2)", "note": "It lies on site 1 of O's 4 kinds (1 Hf and 2 Zr at a mean 2.11 Å in the crystal). -2 is never the stable charge. Its own record has further notes. In F_O–O_i(-1), F has left its site. In F_O–O_i(-2), F has left its site. DD-r²SCAN's rests on an extended curve.", "DD-r²SCAN": 0.02, "HISS": 0.09}, {"member": "(-2/-3)", "note": "It lies on site 1 of O's 4 kinds (1 Hf and 2 Zr at a mean 2.11 Å in the crystal). -2 is never the stable charge. Its own record has further notes. In F_O–O_i(-2), F has left its site. In F_O–O_i(-3), F has left its site. DD-r²SCAN's rests on an extended curve.", "DD-r²SCAN": 0.07}]}, {"quantity": "the classical barrier to capturing a hole, in eV, where the level is in the gap and the curves give one under 2.5", "methods_and_checks": ["DFT, in supercells of 120 to 224 sites, with the screened hybrid HSE06, r²SCAN with 1/ε∞ of exact exchange (DD-r²SCAN), the middle-range hybrid HISS and plain r²SCAN. Each has its own band edges and its own curves, along the line between the two charges' minima. A small v is a vacancy. These missed their lab check: half of 16 in HSE06 were 0.12 to 2.3 eV where the measured activation energy is under 0.09, so a high one doesn't show that the real capture is slow."], "members": [{"member": "(+2/+1)", "note": "It lies on site 2 of O's 4 kinds (2 Hf and 1 Zr at a mean 2.11 Å in the crystal). Its own record has further notes. HSE06's, DD-r²SCAN's and r²SCAN's rest on an extended curve.", "HSE06": 0.07, "DD-r²SCAN": 0.02, "HISS": 0.03}, {"member": "(0/-1)", "note": "It lies on site 2 of O's 4 kinds (2 Hf and 1 Zr at a mean 2.11 Å in the crystal). 0 is never the stable charge. Its own record has further notes. In F_O–O_i(0), F has left its site. In F_O–O_i(-1), F has left its site. DD-r²SCAN's and r²SCAN's rest on an extended curve.", "HSE06": 0.0, "DD-r²SCAN": 0.03, "HISS": 0.02, "r²SCAN": 0.06}, {"member": "(-1/-2)", "note": "It lies on site 1 of O's 4 kinds (1 Hf and 2 Zr at a mean 2.11 Å in the crystal). -2 is never the stable charge. Its own record has further notes. In F_O–O_i(-1), F has left its site. In F_O–O_i(-2), F has left its site. HSE06's is over 2.5."}, {"member": "(-2/-3)", "note": "It lies on site 1 of O's 4 kinds (1 Hf and 2 Zr at a mean 2.11 Å in the crystal). -2 is never the stable charge. Its own record has further notes. In F_O–O_i(-2), F has left its site. In F_O–O_i(-3), F has left its site. HSE06's is over 2.5."}]}]}